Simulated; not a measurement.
{"formula": "Al8Ta6O27F", "space_group": "P1", "property": "band gap", "method": {"name": "HSE06, without phonons or spin–orbit coupling, but for the values that name the coupling", "program": "dft", "known_error": "We have no test on such magnets, and in our tests on 44 magnetic insulators of 3d metals HSE06 missed the measured gap by 0.7 eV on average."}, "notes": ["Whether the gap is direct is left open, since the calculated cell is nearly 2 copies of a smaller one, whose bands it folds together.", "That is with the moments along c, and is only an estimate, since a magnet's band edges may be other states in the two methods.", "The remaining notes are on the crystal's structure and ground state.", "r²SCAN can choose the wrong magnetic order, or give one to a crystal that really has none."], "caution": "The crystal's structure or ground state is in some doubt; see the notes after the results.", "structure": {"cell": {"a": 7.374, "b": 8.656, "c": 8.656, "alpha": 95.08, "beta": 115.21, "gamma": 115.21}, "sites": [["Al", "1a", 0, 0, 0], ["Al", "1a", 0.0468, 0.7689, 0.2303], ["Al", "1a", 0.182, 0.3651, 0.6435], ["Al", "1a", 0.4084, 0.7098, 0.2899], ["Al", "1a", 0.5037, 0.504, 0.5036], ["Al", "1a", 0.5516, 0.2736, 0.7345], ["Al", "1a", 0.677, 0.8607, 0.138], ["Al", "1a", 0.9079, 0.2102, 0.7894], ["Ta", "1a", 0.0678, 0.6542, 0.8416], ["Ta", "1a", 0.4056, 0.8163, 0.6786], ["Ta", "1a", 0.4929, 0.403, 0.0921], ["Ta", "1a", 0.5691, 0.153, 0.3421], ["Ta", "1a", 0.9071, 0.3163, 0.1797], ["Ta", "1a", 0.9938, 0.9048, 0.591], ["O", "1a", 0.0013, 0.1265, 0.6427], ["O", "1a", 0.046, 0.8789, 0.8419], ["O", "1a", 0.0612, 0.6969, 0.6089], ["O", "1a", 0.0877, 0.4394, 0.7832], ["O", "1a", 0.1432, 0.682, 0.0853], ["O", "1a", 0.1609, 0.227, 0.9936], ["O", "1a", 0.2359, 0.4744, 0.2947], ["O", "1a", 0.2323, 0.0089, 0.213], ["O", "1a", 0.3071, 0.796, 0.4244], ["O", "1a", 0.3428, 0.0308, 0.6919], ["O", "1a", 0.3835, 0.5829, 0.6375], ["O", "1a", 0.4175, 0.805, 0.915], ["O", "1a", 0.4421, 0.3715, 0.849], ["O", "1a", 0.4993, 0.6239, 0.1435], ["O", "1a", 0.5448, 0.3782, 0.3442], ["O", "1a", 0.562, 0.1966, 0.1105], ["O", "1a", 0.5886, 0.9383, 0.2827], ["O", "1a", 0.6415, 0.1837, 0.5856], ["O", "1a", 0.662, 0.7286, 0.4945], ["O", "1a", 0.729, 0.5065, 0.7135], ["O", "1a", 0.7337, 0.9756, 0.7918], ["O", "1a", 0.8092, 0.2973, 0.9259], ["O", "1a", 0.8175, 0.7858, 0.032], ["O", "1a", 0.8418, 0.5275, 0.1931], ["O", "1a", 0.8813, 0.0831, 0.1383], ["O", "1a", 0.9221, 0.3059, 0.4175], ["O", "1a", 0.9448, 0.871, 0.3504], ["F", "1a", 0.3075, 0.2763, 0.5227]], "relaxed_in": "r²SCAN", "starting_structure": "a calculated one from the Alexandria database"}, "values": {"band_gap_eV": 1.38, "gap_type": null, "least_direct_gap_eV": null, "band_gap_with_spin_orbit_eV": 1.38, "sizes_of_the_largest_moments_within_atomic_spheres_μB": {"O": 0.67}}, "ground_state": {"method": "r²SCAN", "program": "dft", "energy_above_hull_meV_per_atom": 41, "band_gap_eV": 0.24, "band_gap_with_spin_orbit_eV": 0.25, "magnetic_order": "ferromagnetic", "kind_of_order_is_decided_in_this_method": false}, "notes_on_the_results": {"notes": ["Spin–orbit coupling doesn't change the gap in r²SCAN on this structure, and so is taken not to change HSE06's.", "The coupling changes the ground state's gap by at most a third, and on average narrows its direct gaps by under a third of the least one, so the bands are taken not to be inverted by it.", "The remaining notes are on the crystal's structure and ground state.", "The magnetic order is undecided, since the lowest states are too close to rank with confidence. The spins lie 7.4 Å or more apart and hardly couple, so they would be paramagnetic at all but the lowest temperatures.", "The ground state's band edges weren't searched for again with spin–orbit coupling, so its gap with that may be too wide."]}, "run_times": {"this_property": ["HSE06 single point with band energies, 2 runs (42 atoms, 3×3×3 k-mesh, spin-polarised): 2.0 min (bands at 7 k-points) and 2.0 min (bands at 11 k-points) on 32 vCPUs (AMD EPYC)."]}}